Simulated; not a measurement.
{"formula": "LiTl2HgBr5", "space_group": "Cmc2_1", "property": "relaxed structure and formation energy", "method": {"name": "r²SCAN+rVV10", "program": "our DFT code"}, "notes": ["A learned potential took the relaxation's first steps, and DFT finished it. No distortion of lower symmetry was looked for, except any that an order of spins or orbitals brings, so the crystal may be unstable against one.", "The values with spin–orbit coupling rest on a further run, with no atom moved. All the others leave it out. In our tests on six compounds, our DFT code and VASP differed by 0.01 eV per atom on average in the coupling's effect on the formation energy.", "The hull is built from a list of measured and predicted phases of these elements, in the same method. Most of those were relaxed by a learned potential and then loosely by DFT, which in a few left the potential's cell as it was.", "Without spin–orbit coupling, which lowers free atoms of Tl, Pb, Bi and Po, the cohesive energy is too high.", "A label such as Tl1 counts that element's sites, in the structure's order.", "The formation energy is relative to bcc Li, hcp Tl, solid Hg and solid Br₂.", "Our list of phases has no other structure of this formula, so none was compared.", "Without spin–orbit coupling, the gap in r²SCAN+rVV10 of a halide of Tl or Pb is typically about 10% too narrow."], "structure": {"cell": {"a": 4.305, "b": 18.626, "c": 13.347}, "sites": [["Li", "4a", 0, 0.0591, 0], ["Tl", "4a", 0, 0.3716, 0.1266], ["Tl", "4a", 0, 0.39, 0.7488], ["Hg", "4a", 0, 0.2932, 0.4185], ["Br", "4a", 0, 0.0042, 0.6607], ["Br", "4a", 0, 0.1486, 0.4342], ["Br", "4a", 0, 0.1901, 0.0665], ["Br", "4a", 0, 0.2118, 0.7776], ["Br", "4a", 0, 0.4427, 0.4021]], "relaxed_in": "r²SCAN+rVV10", "before_relaxation": {"source": "a calculated one from the Alexandria database", "space_group": "Cmc2_1", "cell": {"a": 4.388, "b": 19.141, "c": 13.89}, "sites": [["Li", "4a", 0, 0.066, 0], ["Tl", "4a", 0, 0.374, 0.1199], ["Tl", "4a", 0, 0.3852, 0.7398], ["Hg", "4a", 0, 0.2928, 0.4111], ["Br", "4a", 0, 0.0011, 0.6532], ["Br", "4a", 0, 0.1518, 0.4259], ["Br", "4a", 0, 0.1934, 0.0598], ["Br", "4a", 0, 0.2101, 0.7713], ["Br", "4a", 0, 0.4373, 0.4047]]}}, "values": {"formation_energy_eV_per_atom": -0.983, "energy_above_hull_meV_per_atom": 23, "cohesive_energy_eV_per_atom": 2.59, "band_gap_eV": 1.8, "gap_is_direct": false, "least_direct_gap_eV": 1.83, "density_g_per_cm3": 6.3, "volume_Å3_per_atom": 29.73, "magnetic_order": "none", "formation_energy_with_spin_orbit_eV_per_atom": -0.941, "band_gap_with_spin_orbit_eV": 1.77, "least_direct_gap_with_spin_orbit_eV": 1.79, "dimensions_of_bonding": 3, "is_polar": true, "nearest_neighbours_Å": {"Li–Br": 2.45, "Hg–Br": 2.7, "Tl–Br": 3.19}, "neighbours": {"Li": "4 Br (1 at 2.45, 2 at 2.52 and 1 at 2.60 Å) [LiBr₄, with angles of 99, 101 and 117°]", "Tl1": "7 Br at 3.19 to 3.47 Å [1 more Br at 3.91 Å]", "Tl2": "8 Br at 3.25 to 3.73 Å", "Hg": "6 Br at 2.70 to 2.94 Å [HgBr₆ octahedron, angles 84 to 98°]", "Br1": "1 Li at 2.45 Å and 4 Tl (2 at 3.19 and 2 at 3.25 Å)", "Br2": "1 Hg at 2.70 Å and 4 Tl (2 at 3.36 and 2 at 3.37 Å)", "Br3": "1 Li at 2.60 Å, 2 Hg at 2.94 Å and 3 Tl (1 at 3.47 and 2 at 3.58 Å)", "Br4": "2 Hg at 2.86 Å (98° apart) and 3 Tl (2 at 3.33 and 1 at 3.34 Å)", "Br5": "2 Li at 2.52 Å (117° apart), 1 Hg at 2.79 Å and 1 Tl at 3.73 Å"}, "shortest_distances_of_other_pairs_Å": {"Li–Hg": 3.66}, "lowest_mixture_of_other_formulas": [{"formula": "Tl4HgBr6", "space_group": "P4/mnc", "share_of_atoms": 0.407, "formation_energy_eV_per_atom": -0.865, "structure_is_from": "the Materials Project"}, {"formula": "TlHgBr3", "space_group": "Pnma", "share_of_atoms": 0.37, "formation_energy_eV_per_atom": -0.725, "structure_is_by_analogy": true}, {"formula": "LiBr", "space_group": "Fm-3m", "share_of_atoms": 0.222, "formation_energy_eV_per_atom": -1.736, "structure_is_from": "the Materials Project"}], "energy_above_that_mixture_meV_per_atom": 23}, "notes_on_the_results": {"notes": ["Through its 4 Br, Li shares edges with 2 Tl and 2 Hg, and corners with 2 Li (Li–Br–Li 117°) and 5 Tl. Through its 7 Br, Tl1 shares faces with 2 Tl, edges with 4 Tl and 3 Hg, and corners with 3 Li, 4 Tl and 2 Hg. Through its 8 Br, Tl2 shares faces with 2 Tl, edges with 2 Li, 4 Tl and 3 Hg, and corners with 2 Li, 4 Tl and 3 Hg. Through its 6 Br, Hg shares edges with 2 Li, 6 Tl and 2 Hg, and corners with 5 Tl.", "No moments survive from a start with parallel spins.", "The band gap is indirect, from the zone-boundary point k = (0, 1, 0) to a point near k = (0, 0.23, 0). At their nearest, the two edges' k-points lie 0.26 Å⁻¹ apart. The least direct gap lies at a point near k = (0, 0.23, 0). Here k is in the reciprocal axes of the conventional cell."], "on_the_method": {"known_error": "On compounds with a large volume per atom in our tests, it missed measured formation enthalpies by 0.06 eV per atom and volumes by 1.7% on average. Its competing phases and elements may have used any of our builds. Put on one zero, their energies agreed within 0.13 meV per atom in nine of ten, but about one magnetic run in fifty ended in another state."}}, "run_times": {"relaxation_and_ground_state": ["The learned potential PET-MAD, first guess at the structure, which DFT may not use (18 atoms): 13 s on 4 vCPUs (AMD EPYC).", "Our DFT code, r²SCAN+rVV10 single point, 2 runs (18 atoms, 20 k-points): 37 s and 62 s (spin-polarised) on 4 vCPUs (Intel Xeon).", "Our DFT code, r²SCAN+rVV10 relaxation, 2 runs (18 atoms): 29 s (80 k-points, 2 steps) and 50 s (20 k-points, 10 steps) on 16 vCPUs (Intel Xeon).", "Our DFT code, r²SCAN+rVV10 single point with band energies (18 atoms, 20 k-points, bands at 54 k-points): 39 s on 16 vCPUs (Intel Xeon).", "Our DFT code, r²SCAN+rVV10 single point with band energies, 2 runs (18 atoms, 20 k-points, bands at 10 k-points): 32 to 37 s each on 4 vCPUs (Intel Xeon).", "Our DFT code, r²SCAN+rVV10+SOC single point with band energies (18 atoms, 20 k-points, bands at 11 k-points): 33 s on 16 vCPUs (Intel Xeon).", "Together these used 52 vCPU-minutes."]}}